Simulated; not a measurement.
{"formula": "Li4ZnCl6", "space_group": "Cc", "property": "orbital make-up of the electronic states", "method": {"name": "r²SCAN, with Löwdin's projections of the states", "program": "our DFT code", "known_error": "In our tests on 61 crystals, our DFT code and VASP agreed within 0.05 eV on a centre and 1 point on a share nine times in ten, but another choice of orbitals often changes a share by 10 to 60% of itself, and typically moves a centre by 0.1 eV, or by 0.3 for an early metal's d and 0.7 for a metal's p."}, "notes": ["Our DFT code projects the states on free atoms' orbitals, made orthogonal by Löwdin's method, and our own script averages over energy, so counts and shares are approximate.", "A shell's centre is the mean energy of the middle 80% of its filled states, over all its element's atoms, and its marks are the means around their 10% and 90% points. Its count includes its share of the bonds, so a formally empty shell has one too.", "In our tests against measurement (in arXiv:1505.05245 and arXiv:2007.11150), r²SCAN put the d states of Zn and Cd 1.6 to 3.2 eV too high.", "Energies are from the valence-band top, and states are counted down to −17 eV. A shell may have gaps between its marks, so its centre is a mean and needn't be a level. Weight in a distant band can pull a mark far out, and the centre too.", "The shares of the highest filled and the lowest empty state are means over any states that are degenerate with them. Those within 0.3 eV can differ, since a flatter band nearby can outweigh that state.", "The remaining notes are on the crystal's structure and ground state.", "The gap of a halide in r²SCAN is typically 25 to 35% too narrow, by our tests."], "caution": "Some of these results are doubtful; see the notes after them.", "values": {"filled_shells": {"Zn 3d": {"electrons_per_atom": 10.0, "centre_eV": -4.74, "lower_mark_eV": -4.9, "upper_mark_eV": -3.2}, "Cl 3p": {"electrons_per_atom": 5.7, "centre_eV": -1.24, "lower_mark_eV": -2.8, "upper_mark_eV": -0.3}}, "shares_within_0.3_eV_of_the_valence_band_top_percent": {"Cl 3p": 94, "Zn 3d": 5, "the rest": 1}, "shares_within_0.3_eV_of_the_conduction_band_bottom_percent": {"Cl 3p": 12, "the rest": 88}, "shares_of_the_highest_filled_state_percent": {"Cl 3p": 94, "Zn 3d": 6, "the rest": 1}, "shares_of_the_lowest_empty_state_percent": {"Cl 3p": 9, "the rest": 91}}, "structure": {"cell": {"a": 11.684, "b": 7.05, "c": 12.239, "beta": 107.24}, "sites": [["Li", "4a", 0, 0.0441, 0], ["Li", "4a", 0.1508, 0.3852, 0.5321], ["Li", "4a", 0.1723, 0.1569, 0.8286], ["Li", "4a", 0.3366, 0.2431, 0.1728], ["Zn", "4a", 0.4105, 0.2732, 0.7551], ["Cl", "4a", 0.0328, 0.2164, 0.6403], ["Cl", "4a", 0.0948, 0.1611, 0.3704], ["Cl", "4a", 0.1615, 0.2769, 0.0108], ["Cl", "4a", 0.3003, 0.4913, 0.3012], ["Cl", "4a", 0.3508, -0.0015, 0.8142], ["Cl", "4a", 0.3612, 0.2674, 0.5653]], "relaxed_in": "r²SCAN", "starting_structure": "a calculated one from the Alexandria database"}, "ground_state": {"method": "r²SCAN", "program": "our DFT code", "energy_above_hull_meV_per_atom": 41, "magnetic_order": "none"}, "notes_on_the_results": {"notes": ["The rest of the states lies in shells that aren't named, such as most elements' outer s, or in no orbital, as between the atoms. At the conduction-band bottom it is so large that the named shells are a poor description. Most metals' empty p shells aren't projected on, so their neighbours' counts and shares take in part of that weight."]}, "run_times": {"this_property": ["Our DFT code, r²SCAN single point with density of states (22 atoms, 75 k-points, 500-point k-mesh for the density of states): 2.1 min on 16 vCPUs (Intel Xeon)."]}}